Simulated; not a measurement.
{"formula": "Te", "space_group": "P3_121", "property": "barrier to an atom's migration", "of": {"atom": "Te", "mechanism": "vacancy", "path": "the easiest"}, "method": {"name": "r²SCAN+rVV10 in a supercell, on paths from nudged elastic bands in the learned potential PET-MAD", "program": "The DFT code, with UPET 0.3.1 and ASE 3.30 for the paths", "known_error": "Neutral vacancies in crystals with a gap weren't tested against measurements, but plain r²SCAN missed 15 measured barriers of other vacancies by 0.12 eV on average."}, "notes": ["The barrier is the least energy, above the lowest form of one isolated vacancy, at which the hops that were found join into an endless path. The energy to make the vacancy, its binding to other defects, and zero-point motion are left out.", "The supercell has 54 atoms and repeats every 13.4 Å, with the crystal's lattice held. The supercell is neutral, but its vacancy may pass charge to the crystal's bands, and a real one may be charged.", "The potential's own values and the size corrections come from structures that the learned potential PET-MAD relaxed and DFT didn't. The potential was trained on r²SCAN.", "Each energy has its own size correction, for the strain between the defect and its periodic copies, which the potential finds in a cell of 324 atoms.", "Fixed settings of the search for hops, unless a run says otherwise: BFGS relaxes the defect's forms to 0.015 eV/Å or for 150 steps, whichever comes first. A band starts with 5 to 9 images between its ends, and has springs of 1 eV/Å² and the improved tangent. FIRE moves it to 0.3 eV/Å or for 25 steps, and then, with its top image climbing and looser limits for the others, to 0.04 eV/Å or for 80 steps. A band that passes a resting place is split there. A top image that hasn't settled is then moved on its own, by BFGS. A hop is given up if its ends relax to other places, if over 0.12 eV/Å is left on its top image, or if an atom jumps over 2.2 Å between images. In a larger cell BFGS relaxes each form and saddle to 0.01 eV/Å or for 110 steps, with a saddle kept from moving along its band. Any band still running 120 minutes into the search is stopped, and so is any relaxation at 180 minutes.", "Fixed settings of DFT's correction of a hop: it takes up to 10 quasi-Newton steps, which start from the potential's force constants and move no atom over 0.2 Å. They end once the next is predicted to change the energy by under 0.02 eV, or 0.06 after the last that is allowed, and that change is added. A saddle whose first forces reach 0.15 eV/Å (rms) is also tested by a step off it, if any step is left.", "The values leave out spin–orbit coupling.", "The remaining notes are on the crystal's structure and ground state.", "The ground state's two gaps alone don't show whether spin–orbit coupling has inverted the bands.", "With spin–orbit coupling a gap in r²SCAN+rVV10 is usually too narrow, unless the bands are inverted, so it needn't be nearer the real one than the gap without."], "caution": "Some of these results are doubtful; see the notes after them.", "values": {"barrier_eV": 0.23, "path_crosses_the_crystal": "along c", "hops_calculated_in_DFT": [{"between": "two Te sites", "length_Å": 2.85, "saddle_above_the_lowest_form_eV": 0.23}], "neighbours_of_the_moving_atom": {"at_the_limiting_saddle": "4 Te at 3.00 to 3.35 Å", "nearest_other_atom_there": "Te at 4.00 Å", "nearest_Te_there_had_they_not_moved": "3.26 to 3.54 Å", "nearest_Te_when_it_is_on_its_lattice_site": "2 at 2.85 Å"}, "size_correction_in_the_barrier_eV": 0.03, "by_the_learned_potential_alone": {"barrier_eV": 0.19, "energies_along_the_limiting_hop_without_size_correction_eV": [0.0, 0.05, 0.12, 0.17, 0.15, 0.06, 0.01], "limiting_hop_bows_by_Å": 0.5}}, "structure": {"cell": {"a": 4.466, "c": 5.949}, "sites": [["Te", "3a", 0.2649, 0, "1/3"]], "relaxed_in": "r²SCAN+rVV10", "starting_structure": "a measured one from the Crystallography Open Database"}, "ground_state": {"method": "r²SCAN+rVV10", "program": "dft", "energy_above_hull_meV_per_atom": 0, "magnetic_order": "none"}, "notes_on_the_results": {"notes": ["With the vacancy at rest the supercell has an empty level that is no higher than the top of the crystal's valence band, so the vacancy itself is probably charged.", "The vacancy and the saddle were both started with a spin, and ended with none.", "On the potential's vacancy and saddle, r²SCAN+rVV10 found forces of 0.22 eV/Å (rms). Relaxing them in r²SCAN+rVV10 moved atoms by up to 0.12 Å. That took 2 steps for the vacancy and 1 step for the saddle.", "Joining hops into one network in all three directions takes 0.76 eV without a size correction, by a calculation that rests partly on structures which only the potential relaxed.", "For such a defect a potential can be much farther from DFT than for a simple ion in a salt. To the potential this lattice is squeezed, with a mean pressure of 1.2 GPa, which can shift its own values.", "In the supercell the potential has 0.17 eV for the saddle that limits its own easiest path, and on the same structures, with no atom moved, a second potential, PET-OMat, has 0.14 eV.", "The search follows a limited number of forms and hops, and can miss a lower path. Of 6 candidate hops, 2 were followed to a saddle.", "The remaining notes are on the crystal's structure and ground state.", "Learned potentials relaxed some other structures of this formula and put them higher, and DFT didn't calculate them, so one may still be lower.", "In r²SCAN+rVV10, a gap as narrow as this crystal's is often half the real one, or less."]}, "run_times": {"this_property": ["The learned potential PET-MAD, relaxations and nudged elastic bands for a vacancy's hops (53 atoms, at least 2 paths, minima and saddles relaxed again with 323 atoms): 69 s on 16 vCPUs (Intel Xeon).", "The learned potential PET-MAD, finite-difference Hessian to precondition DFT's steps, 2 runs (53 atoms): 29 to 30 s each on 4 vCPUs (AMD EPYC).", "r²SCAN+rVV10 single point, 6 runs (53 atoms, 4 k-points, spin-polarised): 23 to 63 s each on 16 vCPUs (AMD EPYC), summing to 3.5 min.", "Together these used 79 vCPU-minutes."]}}